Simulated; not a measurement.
{"formula": "AlSiP", "space_group": "P3m1", "property": "Bader charges", "method": {"name": "r²SCAN, with Bader's analysis of the density", "program": "our DFT code", "known_error": "In our tests on over 100 crystals, our DFT code's and VASP's mean charges of an element differed by 0.01 e in the median, and by about 0.3 e at most, in perchlorates, where our DFT code's match a calculation with all the electrons."}, "notes": ["Sites are numbered by element in the order of the structure's list, and are given only where an element's atoms differ by 0.05 e or more.", "A Bader charge is not an oxidation state: in a salt it's usually smaller, and in an alloy it also counts how the atoms share the space.", "Our own script averages the atoms' charges, and gives any maximum of the density on a bond between two like atoms of a non-metal or metalloid to those atoms.", "The remaining notes are on the crystal's structure and ground state.", "The gap in r²SCAN is typically 20 to 30% too narrow, by our tests."], "structure": {"cell": {"a": 3.865, "c": 9.527}, "sites": [["Al", "1a", 0, 0, 0], ["Al", "1b", "1/3", "2/3", 0.3331], ["Si", "1a", 0, 0, 0.7401], ["Si", "1c", "2/3", "1/3", 0.6586], ["P", "1b", "1/3", "2/3", 0.0863], ["P", "1c", "2/3", "1/3", 0.4181]], "relaxed_in": "r²SCAN", "starting_structure": "a calculated one from the Alexandria database"}, "values": {"mean_charges_e": {"Al": 2.15, "Si": -0.03, "P": -2.12}, "charges_of_unlike_sites_e": {"Al1": 2.11, "Al2": 2.18, "Si1": -0.4, "Si2": 0.34, "P1": -2.19, "P2": -2.05}, "mean_basin_volumes_Å3": {"Al": 6.6, "Si": 21.4, "P": 33.6}}, "ground_state": {"method": "r²SCAN", "program": "our DFT code", "energy_above_hull_meV_per_atom": 58, "magnetic_order": "none"}, "run_times": {"this_property": ["Our DFT code, r²SCAN single point with Bader charges (6 atoms, 400 k-points): 5 s on 4 vCPUs (AMD EPYC)."]}}